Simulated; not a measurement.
{"material": "amorphous Bi₅₇Si₃₁Zn₁₂ oxide", "family": "optical oxide films and glasses", "design": {"base": "Bi", "second": "Zn", "second_percent": 12, "third": "Si", "third_percent": 31, "fourth": null, "fourth_percent": 0}, "nominal_atomic_percent": {"Bi": 21.97, "O": 61.46, "Si": 11.95, "Zn": 4.62}, "method": "One cell of this glass, which learned potentials quenched from the melt and DFT then relaxed. One cell's values scatter about the glass's. Springs kept the hot anions from pairing. So fast a quench leaves more disorder than a real glass has, and the composition may really crystallise or unmix. VASP then calculated the cells in r²SCAN+rVV10 at one k-point, without spin. A cell counts as relaxed if no force is over 0.15 eV/Å. A learned potential proposes how the ions follow a strain or a field, and directions in which it slides are pinned. That can leave one cell's modulus a fifth too high. The moduli are Voigt's averages, an upper bound. Neighbours are counted within 1.32 times the cation's usual distance to its three nearest anions, and their means are over the cations. The mean bond length averages each kind of bond's median. The formation energy is from the elements' crystals and molecules, whose runs had their own cutoff and k-meshes, with no correction. The electrons' responses are plain r²SCAN's. ε∞ and the Born charges are from our DFT code, by perturbation theory on a 3×3×3 mesh, and the ions' part of κ from its r²SCAN+rVV10 forces at one k-point. For the charges and the ions' part, our DFT code first relaxed each cell's atoms and volume again, in r²SCAN+rVV10. ε∞, the other values and any relaxed structure shown are of the cells as VASP had relaxed them. The spectrum is VASP's, of independent electrons on a 2×2×2 mesh, with the empty bands raised by HSE06's shift. Tauc's line is fitted where α is 30,000 to 200,000 per cm, and no gap is given where it ends well below the cells' lowest transitions. The index is at 633 nm, from our DFT code's ε∞, with that spectrum's dispersion.", "check_against_measurements": {"summary": "Against measurements on dense films and bulk glasses of oxides and oxynitrides, this method's mean error, and its root-mean-square error in a change, were: density 1% low and 5% (45 cases); Young's modulus 18% low and 21% (29 cases); index 1% high and 3% (34 cases); dielectric constant κ 3% low and 37% (76 cases); Tauc gap 13% low and 23% (31 cases, and 1 with no value). Over amorphous materials of all sorts, they were 1% high and 2% for 50 bond lengths, and 1% high and 13% for 53 coordination numbers. No formation energy or thermal conductivity was compared. Those cases had ε∞, the Born charges and the forces from VASP, so the index and κ with our DFT code's haven't been compared with measurements.", "properties": {"density": {"bar": "met", "least_change_taken_as_resolved": "12%"}, "Young's modulus": {"bar": "missed, with an error in a change of 21% (23% among films), against a bar of 11% and 64% for predicting no change", "least_change_taken_as_resolved": "26%"}, "refractive index": {"bar": "missed, with an error in a change of 4.1% among films, against a bar of 3.5% and 19% for predicting no change", "least_change_taken_as_resolved": "7%"}, "dielectric constant κ": {"bar": "missed, with an error in a change of 37% (45% among films), against a bar of 15% and 90% for predicting no change", "least_change_taken_as_resolved": "57%"}, "Tauc gap": {"bar": "missed, with an error in a change of 23%, against a bar of 9% and 39% for predicting no change", "least_change_taken_as_resolved": "26%"}, "mean bond length": {"bar": "missed, with an error in a change of 2.7% among films, against a bar of 2% and 22% for predicting no change", "least_change_taken_as_resolved": "4%"}, "mean coordination number": {"bar": "missed, with an error in a change of 13% (15% among films), against a bar of 10% and 69% for predicting no change", "least_change_taken_as_resolved": "17%"}}}, "atoms_in_the_cell": {"Bi": 22, "O": 61, "Si": 12, "Zn": 4}, "density_g_per_cm3": 6.553, "youngs_modulus_gpa": 57.897, "mean_coordination": 4.711, "mean_bond_length_angstrom": 2.096, "formation_energy_ev_per_atom": -1.933, "static_dielectric_constant": 16.334, "refractive_index": 2.083, "tauc_gap_ev": 3.607, "bulk_modulus_gpa": 43.303, "shear_modulus_gpa": 22.666, "electronic_dielectric_constant": 4.111, "hse06_gap_between_levels_at_gamma_ev": 3.464, "failures": [], "structure_from_the_learned_potential": {"cubic_cell_side_angstrom": 11.769, "positions_angstrom": {"Bi": [[10.086, 8.985, 9.495], [4.419, 8.207, 1.034], [6.198, 11.43, 0.162], [9.467, 4.336, 1.292], [5.369, 0.779, 3.44], [3.508, 0.709, 8.19], [11.124, 8.059, 1.37], [2.349, 6.406, 6.242], [3.171, 9.06, 9.365], [1.481, 0.413, 4.269], [5.327, 4.317, 1.716], [9.282, 5.885, 7.094], [3.447, 1.809, 11.49], [4.204, 5.506, 10.318], [0.223, 2.42, 10.626], [6.7, 2.478, 9.729], [6.892, 6.421, 4.241], [11.155, 5.942, 4.223], [10.674, 9.042, 5.401], [0.728, 6.394, 9.359], [7.672, 7.287, 0.831], [0.563, 3.227, 6.82]], "O": [[5.107, 6.154, 0.513], [8.866, 9.023, 1.664], [0.576, 0.797, 2.4], [3.52, 2.125, 3.942], [2.191, 4.831, 10.883], [11.275, 8.119, 3.438], [1.813, 11.116, 7.942], [2.921, 1.734, 6.433], [4.302, 5.708, 7.197], [0.118, 11.55, 9.913], [4.956, 0.999, 1.267], [5.429, 3.608, 8.314], [2.511, 2.05, 9.394], [2.238, 7.67, 8.189], [0.247, 3.809, 0.568], [11.665, 10.878, 5.046], [2.542, 11.442, 11.161], [7.224, 0.995, 8.279], [4.905, 3.509, 5.734], [8.17, 8.237, 8.877], [8.269, 10.661, 6.895], [3.455, 7.602, 10.893], [10.7, 1.12, 0.346], [4.88, 3.679, 11.382], [0.236, 1.937, 5.033], [9.835, 2.446, 10.086], [11.3, 4.353, 9.519], [8.953, 6.734, 4.836], [6.527, 10.308, 8.919], [8.982, 11.058, 9.43], [8.746, 4.314, 8.515], [8.534, 10.119, 4.196], [1.251, 9.242, 10.408], [11.18, 9.907, 7.904], [2.514, 4.862, 1.689], [7.42, 4.957, 1.733], [9.732, 6.394, 1.678], [4.325, 5.561, 3.361], [0.014, 7.167, 5.836], [5.931, 8.006, 5.335], [10.724, 4.573, 6.086], [10.014, 11.214, 2.289], [2.902, 7.501, 2.225], [0.22, 10.643, 0.616], [7.589, 1.097, 11.454], [0.603, 6.41, 0.664], [1.338, 5.263, 7.694], [7.281, 11.176, 2.12], [1.647, 6.02, 3.93], [6.402, 7.792, 2.437], [6.702, 5.389, 6.533], [4.392, 10.724, 3.406], [10.623, 7.106, 8.531], [11.31, 0.837, 7.566], [9.119, 4.828, 11.076], [6.595, 8.708, 11.056], [8.788, 0.814, 5.155], [6.371, 11.249, 5.184], [2.27, 4.03, 5.586], [5.035, 1.107, 10.265], [5.516, 7.879, 8.774]], "Si": [[1.107, 10.742, 10.999], [2.84, 6.001, 2.864], [1.364, 5.011, 0.534], [7.973, 11.241, 5.368], [9.701, 4.049, 9.759], [0.216, 11.319, 8.235], [3.429, 2.89, 5.374], [6.719, 8.748, 9.437], [5.382, 4.484, 6.967], [7.754, 11.253, 8.348], [11.253, 0.096, 1.477], [8.626, 10.388, 2.545]], "Zn": [[5.668, 7.181, 7.044], [5.474, 9.617, 4.47], [9.324, 0.656, 10.78], [10.563, 0.757, 5.732]]}}, "structure_relaxed_by_dft": {"cubic_cell_side_angstrom": 11.608, "positions_angstrom": {"Bi": [[9.996, 8.893, 9.445], [4.417, 8.175, 1.03], [6.088, 11.275, 0.096], [9.406, 4.137, 1.445], [5.315, 0.76, 3.373], [3.616, 0.797, 8.0], [11.008, 7.975, 1.374], [2.294, 6.346, 6.11], [3.17, 9.014, 9.23], [1.524, 0.4, 4.226], [5.22, 4.231, 1.722], [9.111, 5.851, 7.052], [3.38, 1.824, 11.338], [4.187, 5.484, 10.135], [0.27, 2.437, 10.426], [6.607, 2.506, 9.605], [6.757, 6.27, 4.174], [10.927, 5.826, 4.179], [10.487, 8.909, 5.409], [0.792, 6.363, 9.271], [7.604, 7.065, 0.822], [0.555, 3.173, 6.732]], "O": [[5.123, 6.092, 0.509], [8.771, 8.9, 1.599], [0.66, 0.78, 2.329], [3.427, 2.143, 3.721], [2.177, 4.676, 10.707], [11.097, 8.01, 3.453], [1.897, 10.965, 7.822], [2.884, 1.708, 6.201], [4.223, 5.569, 7.13], [0.161, 11.45, 9.76], [4.899, 1.045, 1.227], [5.227, 3.333, 8.088], [2.477, 2.033, 9.211], [2.254, 7.642, 8.016], [0.239, 3.76, 0.641], [11.487, 10.731, 4.959], [2.54, 11.251, 11.085], [7.094, 0.983, 8.144], [4.854, 3.487, 5.501], [8.084, 8.088, 8.802], [8.158, 10.479, 6.8], [3.39, 7.506, 10.764], [10.544, 1.206, 0.361], [4.88, 3.612, 11.186], [0.224, 1.959, 4.887], [9.754, 2.346, 9.741], [11.103, 4.387, 9.482], [8.832, 6.638, 4.764], [6.394, 10.132, 8.808], [8.837, 10.889, 9.334], [8.501, 4.344, 8.509], [8.394, 9.946, 4.151], [1.204, 9.11, 10.243], [11.074, 9.774, 7.796], [2.566, 4.835, 1.645], [7.337, 4.849, 1.887], [9.672, 6.241, 1.682], [4.28, 5.555, 3.378], [11.599, 7.02, 5.833], [5.817, 7.877, 5.29], [10.475, 4.442, 6.054], [9.843, 11.136, 2.296], [2.867, 7.496, 2.22], [0.131, 10.5, 0.588], [7.492, 1.138, 11.32], [0.667, 6.367, 0.563], [1.346, 5.186, 7.601], [7.125, 11.015, 2.108], [1.564, 5.974, 3.824], [6.348, 7.69, 2.434], [6.637, 5.252, 6.504], [4.285, 10.547, 3.29], [10.492, 7.022, 8.499], [11.214, 0.841, 7.392], [8.881, 4.511, 11.072], [6.532, 8.591, 10.977], [8.585, 0.831, 5.048], [6.206, 11.065, 5.146], [2.218, 4.028, 5.439], [4.953, 1.067, 10.105], [5.436, 7.683, 8.742]], "Si": [[1.09, 10.602, 10.864], [2.81, 5.989, 2.83], [1.372, 4.938, 0.522], [7.812, 11.07, 5.293], [9.525, 3.969, 9.671], [0.294, 11.182, 8.085], [3.361, 2.899, 5.162], [6.64, 8.588, 9.358], [5.29, 4.35, 6.834], [7.624, 11.088, 8.239], [11.088, 0.149, 1.471], [8.491, 10.237, 2.508]], "Zn": [[5.559, 7.052, 6.976], [5.327, 9.427, 4.377], [9.215, 0.676, 10.627], [10.386, 0.774, 5.57]]}}, "run_times": ["r²SCAN response to a field in our DFT code, 8 runs (99 to 101 atoms): 29 to 48 s each on one H100.", "r²SCAN+rVV10 relaxation in our DFT code, 4 runs (99 to 101 atoms): 80 to 158 s each on 8 vCPUs (AMD EPYC, Intel Xeon).", "r²SCAN+rVV10 force constants in our DFT code, along moves proposed by the learned potential PET-MAD-S 1.6, 4 runs (99 to 101 atoms): 172 to 301 s each on 8 vCPUs (AMD EPYC, Intel Xeon)."]}